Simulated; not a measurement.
{"formula": "YC2", "space_group": "I4/mmm", "property": "barrier to an atom's migration", "of": {"atom": "Y", "mechanism": "vacancy", "path": "the easiest"}, "method": {"name": "r²SCAN in a supercell, on paths from nudged elastic bands in the learned potential PET-MAD", "program": "The DFT code, with UPET 0.3.1 and ASE 3.30 for the paths"}, "notes": ["The barrier is the least energy, above the lowest form of one isolated vacancy, at which the hops that were found join into an endless path. The energy to make the vacancy, its binding to other defects, and zero-point motion are left out.", "The supercell has 48 atoms and repeats every 9.6 Å, with the crystal's lattice held. The vacancy is neutral, since the crystal is a metal.", "The potential's own figures come from structures that the learned potential PET-MAD relaxed and DFT didn't. The potential was trained on r²SCAN.", "Within one search, any second potential only recalculates the energies, with no atom moved, and its figures aren't given here.", "The search follows a limited number of forms and hops, and can miss a lower path.", "Fixed settings of the search for hops, unless a run says otherwise: BFGS relaxes the defect's forms to 0.015 eV/Å or for 150 steps, whichever comes first. Each hop is first relaxed halfway along, in up to 5 of the roomiest ways past the atoms in between. Only hops that may bear on a barrier, and a few more, get a band, by one of those ways. Another way gets one only if its middle lies below that band's top, so a lower way can be missed. A band starts with 5 to 9 images between its ends, and has springs of 1 eV/Å² and the improved tangent. FIRE moves it to 0.3 eV/Å or for 25 steps, and then, with its top image climbing and looser limits for the others, to 0.04 eV/Å or for 80 steps. A band that passes a resting place is split there. A top image that hasn't settled is then moved on its own, by BFGS. A hop is given up if its ends relax to other places, if over 0.12 eV/Å is left on its top image, or if an atom jumps over 2.2 Å between images. In a larger cell BFGS relaxes each form and saddle to 0.01 eV/Å or for 110 steps, with a saddle kept from moving along its band. Any band still running 120 minutes into the search is stopped, and so is any relaxation at 180 minutes.", "Fixed settings of DFT's correction of a hop: it takes up to 10 quasi-Newton steps, which start from the potential's force constants and move no atom over 0.2 Å. They end once the next is predicted to change the energy by under 0.02 eV, or 0.06 after the last that is allowed, and that change is added. A saddle whose first forces reach 0.15 eV/Å (rms) is also tested by a step off it, if any step is left.", "The remaining notes are on the crystal's structure and ground state.", "A real form can lie above another if it is made at high pressure or temperature. DFT can also misrank two forms, as r²SCAN puts rutile above anatase, and hcp Co above bcc."], "caution": "Some of these results are doubtful; see the notes after them.", "values": {"barrier_eV": 1.57, "path_crosses_the_crystal": "in the ab plane", "hops_calculated_in_DFT": [{"between": "two Y sites", "length_Å": 3.68, "direction": "along a", "saddle_above_the_lowest_form_eV": 1.57}], "neighbours_of_the_moving_atom": {"at_the_limiting_saddle": "4 C at 2.36 Å", "nearest_other_atom_there": "C at 2.78 Å", "nearest_C_there_had_they_not_moved": "1.95 Å", "nearest_C_when_it_is_on_its_lattice_site": "10 at 2.45 to 2.68 Å"}, "by_the_learned_potential_alone": {"barrier_without_size_correction_eV": null, "energies_along_the_limiting_hop_without_size_correction_eV": [0.0, 0.32, 0.92, 1.33, 1.46, 1.31, 0.9, 0.3, 0.0], "limiting_hop_bows_by_Å": 0.0}}, "structure": {"cell": {"a": 3.676, "c": 6.186}, "sites": [["Y", "2a", 0, 0, 0], ["C", "4e", 0, 0, 0.3955]], "relaxed_in": "r²SCAN", "starting_structure": "a measured one from the Crystallography Open Database"}, "ground_state": {"method": "r²SCAN", "program": "dft", "energy_above_hull_meV_per_atom": 53, "magnetic_order": "none"}, "notes_on_the_results": {"notes": ["For the vacancy, DFT's energy is that of a structure which the potential relaxed and DFT didn't, since DFT's forces on it were already small.", "The barrier isn't corrected for the strain between the defect and its periodic copies, which is often worth 0.1 eV. The potential's correction, from a cell of 288 atoms (16.2 Å), wasn't applied, since its energies shift there against each other by up to 0.28 eV, which is more than strain would explain, so the cell's size may matter more than usual.", "On the potential's vacancy and saddle, r²SCAN found forces of 0.12 eV/Å (rms). Relaxing the saddle in r²SCAN moved atoms by up to 0.04 Å. That took 1 step for the saddle.", "Of 3 candidate hops, the potential has a finished band for 2. With no correction for the cell's size, it has the limiting hop's top at 1.46 eV. The lowest hop that this calculation left to the potential is one of 4.04 Å along ⟨111⟩, with its top at 4.20 eV.", "Joining hops into one network in all three directions takes 3.96 eV with a size correction, by a calculation that rests partly on structures which only the potential relaxed.", "The potential's own barrier has no value, since the top of a hop that may decide the barrier changes from 1.46 to 1.18 eV between supercells of 48 and 288 atoms. Taken as they stand, its energies give 1.46 eV in this supercell.", "The remaining notes are on the crystal's structure and ground state.", "Another structure of this formula, one from OQMD in space group C2/m, lies 20 meV per atom below the crystal."]}, "run_times": {"this_property": ["The learned potential PET-MAD, relaxations and nudged elastic bands for a vacancy's hops, then single points of the smaller cell in PET-OMat (47 atoms, at least 2 paths, minima and saddles relaxed again with 287 atoms): 2.6 min on 16 vCPUs (AMD EPYC).", "The learned potential PET-MAD, finite-difference Hessian to precondition DFT's steps, 2 runs (47 atoms): 33 s each on 4 vCPUs (AMD EPYC).", "r²SCAN single point, 3 runs (47 atoms, 96 k-points): 14 to 19 s each on 16 vCPUs (AMD EPYC), summing to 51 s.", "Together these used 59 vCPU-minutes."]}}